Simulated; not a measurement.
{"formula": "TaFeAs", "space_group": "F-43m", "property": "relaxed structure and formation energy", "method": {"name": "r²SCAN", "program": "dft", "known_error": "On compounds other than oxides and halides in our tests, it missed measured formation enthalpies by 0.06 eV per atom and volumes by 1.6% on average. Its competing phases and elements may have used any of our builds. Put on one zero, their energies agreed within 0.13 meV per atom in nine of ten, but about one magnetic run in fifty ended in another state."}, "notes": ["A learned potential took the relaxation's first steps, and DFT finished it. No distortion of lower symmetry was looked for, except any that an order of spins or orbitals brings, so the crystal may be unstable against one.", "The values with spin–orbit coupling rest on a further run, with no atom moved. All the others leave it out.", "The hull is built from a list of measured and predicted phases of these elements, in the same method. Most of those were relaxed by a learned potential and then loosely by DFT, which in a few left the potential's cell as it was.", "In our tests the cohesive energies of 22 transition metals missed by 0.4 eV per atom on average, and a compound carries its elements' errors in proportion.", "The formation energy is relative to bcc Ta, ferromagnetic bcc Fe and black As (not its usual form).", "r²SCAN puts the magnetic metals Cr, Fe and Co too low in energy beside many of their compounds, so one that has been made can seem unstable, most of all where that element is among its competing phases. In our tests, the formation energies of CoSb, Co₂P, Zr₂Co, HfCo₂, FeGe, FeSi and Cr₃Si lay about 0.1 to 0.2 eV per atom above measured ones, but those of Pt's alloys with Cr or Fe (CrPt₃, FePt, FePt₃ and Fe₃Pt) lay about as far below.", "The gap in r²SCAN is typically 20 to 30% too narrow, by our tests."], "values": {"formation_energy_eV_per_atom": -0.371, "energy_above_hull_meV_per_atom": 53, "cohesive_energy_eV_per_atom": 5.53, "band_gap_eV": 1.16, "gap_is_direct": false, "least_direct_gap_eV": 1.84, "density_g_per_cm3": 11.43, "volume_Å3_per_atom": 15.1, "magnetic_order": "none", "formation_energy_with_spin_orbit_eV_per_atom": -0.367, "band_gap_with_spin_orbit_eV": 1.13, "least_direct_gap_with_spin_orbit_eV": 1.82, "dimensions_of_bonding": 3, "is_polar": false, "nearest_neighbours_Å": {"Fe–As": 2.45, "Ta–Fe": 2.45}, "neighbours": {"Ta": "4 Fe at 2.45 Å and 6 As at 2.83 Å", "Fe": "4 Ta at 2.45 Å and 4 As at 2.45 Å [FeAs₄ tetrahedron]", "As": "4 Fe at 2.45 Å and 6 Ta at 2.83 Å"}, "lowest_mixture_of_other_formulas": [{"formula": "TaAs", "space_group": "I4_1md", "share_of_atoms": 0.667, "formation_energy_eV_per_atom": -0.636, "structure_is_from": "the Materials Project"}, {"formula": "Fe", "share_of_atoms": 0.333}], "energy_above_that_mixture_meV_per_atom": 53}, "structure": {"cell": {"a": 5.658}, "sites": [["Ta", "4a", 0, 0, 0], ["Fe", "4c", 0.25, 0.25, 0.25], ["As", "4b", 0.5, 0.5, 0.5]], "relaxed_in": "r²SCAN", "before_relaxation": {"source": "a calculated one from the Alexandria database", "space_group": "F-43m", "cell": {"a": 5.704}, "sites": [["Ta", "4a", 0, 0, 0], ["Fe", "4c", 0.25, 0.25, 0.25], ["As", "4b", 0.5, 0.5, 0.5]]}}, "notes_on_the_results": {"notes": ["Through its 6 As, Ta shares faces with 4 Fe, edges with 12 Ta, and corners with 6 Ta (Ta–As–Ta 180°) and 12 Fe. Through its 4 As, Fe shares faces with 4 Ta, and corners with 12 Ta and 12 Fe (Fe–As–Fe 109°).", "Learned potentials relaxed some other structures of this formula and put them higher, and DFT didn't calculate them. The nearest are in space groups Pnma and P-62m, and are estimated to lie about 65 and 125 meV per atom higher.", "The relaxed crystal is itself among the listed phases, one from Alexandria.", "No moments survive from a start with parallel spins.", "The band gap is indirect, from L to X. The least direct gap lies at X."]}, "run_times": {"relaxation_and_ground_state": ["The learned potential PET-OMat, first guess at the structure, which DFT may not use (3 atoms): 8 s on 4 vCPUs (AMD EPYC).", "r²SCAN single point, 3 runs (3 atoms): from 5 s (6×6×6 k-mesh, spin-polarised) to 7 s (5×5×5 k-mesh) on 4 vCPUs (AMD EPYC), summing to 18 s.", "r²SCAN relaxation (3 atoms, 6×6×6 k-mesh, 5 steps): 9 s on 4 vCPUs (AMD EPYC).", "r²SCAN single point with band energies, 2 runs (3 atoms, 6×6×6 k-mesh): 5 s (bands at 6 k-points) and 8 s (bands at 53 k-points) on 4 vCPUs (AMD EPYC).", "r²SCAN+SOC single point with band energies (3 atoms, 5×5×5 k-mesh, bands at 9 k-points): 10 s on 4 vCPUs (AMD EPYC).", "Together these used 3.9 vCPU-minutes."]}}